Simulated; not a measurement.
{"formula": "Ce2Si2O7", "space_group": "P2_1/c", "property": "infrared spectrum", "method": {"name": "r²SCAN+U (U = 1 eV on Ce), from the harmonic vibrations at Γ and the Born charges, with those charges from Berry phases, and with the electronic permittivity in HSE06", "program": "dft", "known_error": "In our tests of r²SCAN on 200 measured infrared and Raman lines of 41 crystals, half of the frequencies were within 1.6% and nine in ten within 7%, soft ones worst, but no intensity was compared with a measurement; none of those tests was on a magnet."}, "notes": ["In our tests HSE06's electronic permittivity was 5% below the measured one in MnO, and 7 to 25% below PBEsol+U's in four oxides.", "By symmetry, the optical modes are 33Ag + 33Bg, seen in Raman spectra alone; and 32Au + 31Bu, seen in infrared spectra alone.", "Only a few kinds of bond are examined in naming a mode's motion, so it may also stretch others.", "The lines are at their harmonic, transverse frequencies. Stability away from Γ wasn't calculated. Intensities are areas, averaged over directions and for a mole of the formula as it's written. A relative one has the largest as 100, and is null where symmetry forbids the line. Brackets give the direction of the field that is absorbed. Only the main shares of the kinetic energy are given.", "The remaining notes are on the crystal's structure and ground state.", "A real form can lie above another if it is made at high pressure or temperature. DFT can also misrank two forms, as r²SCAN puts rutile above anatase, and hcp Co above bcc.", "In our tests on UO₂, CeO₂ and CeF₃, the gap in r²SCAN+U was about 1 to 3 eV too narrow (against the measured gaps in Chen and Kaltsoyannis, J. Phys. Chem. C 126, 11426, 2022; Lukens et al., Chemical Science, 2023; and Itoh et al., Journal of Luminescence, 2009).", "r²SCAN+U can choose the wrong magnetic order, or give one to a crystal that really has none."], "caution": "The crystal's structure or ground state is in some doubt; see the notes after the results.", "structure": {"cell": {"a": 5.443, "b": 8.719, "c": 14.157, "beta": 112.32}, "sites": [["Ce", "4e", 0.014, 0.1933, 0.2671], ["Ce", "4e", 0.3319, 0.1073, 0.5895], ["Si", "4e", 0.2532, 0.747, 0.0258], ["Si", "4e", 0.4485, 0.5049, 0.6796], ["O", "4e", 0.0847, 0.6451, 0.079], ["O", "4e", 0.0694, 0.7416, 0.9058], ["O", "4e", 0.2665, 0.0861, 0.7591], ["O", "4e", 0.2691, 0.5269, 0.7488], ["O", "4e", 0.2968, 0.5776, 0.5667], ["O", "4e", 0.4667, 0.156, 0.4465], ["O", "4e", 0.4766, 0.6725, 0.327]], "relaxed_in": "r²SCAN+U (U = 1 eV on Ce)", "starting_structure": "a measured one from the Crystallography Open Database"}, "values": {"infrared_active_lines": 63, "strongest_line_cm-1": 919, "its_intensity_km_per_mol": 1151, "total_intensity_km_per_mol": 8808, "highest_polar_longitudinal_frequency_cm-1": 1131, "lines": [{"frequency_cm-1": 62, "symmetry": "Ag", "relative_intensity": null, "raman_active": true, "kinetic_energy": "Ce 82%"}, {"frequency_cm-1": 64, "symmetry": "Bg", "relative_intensity": null, "raman_active": true, "kinetic_energy": "Ce 65%, O 25%"}, {"frequency_cm-1": 73, "symmetry": "Au (∥ b)", "relative_intensity": 0, "raman_active": false, "kinetic_energy": "Ce 62%, O 29%"}, {"frequency_cm-1": 82, "symmetry": "Ag", "relative_intensity": null, "raman_active": true, "kinetic_energy": "Ce 49%, O 38%"}, {"frequency_cm-1": 83, "symmetry": "Bg", "relative_intensity": null, "raman_active": true, "kinetic_energy": "Ce 55%, O 40%"}, {"frequency_cm-1": 84, "symmetry": "Au (∥ b)", "relative_intensity": 4, "raman_active": false, "kinetic_energy": "Ce 78%, O 17%"}, {"frequency_cm-1": 85, "symmetry": "Bu (⊥ b)", "relative_intensity": 2, "raman_active": false, "kinetic_energy": "Ce 50%, O 39%"}, {"frequency_cm-1": 88, "symmetry": "Ag", "relative_intensity": null, "raman_active": true, "kinetic_energy": "Ce 45%, O 40%"}, {"frequency_cm-1": 96, "symmetry": "Ag", "relative_intensity": null, "raman_active": true, "kinetic_energy": "Ce 88%"}, {"frequency_cm-1": 98, "symmetry": "Au (∥ b)", "relative_intensity": 0, "raman_active": false, "kinetic_energy": "Ce 88%"}, {"frequency_cm-1": 105, "symmetry": "Ag", "relative_intensity": null, "raman_active": true, "kinetic_energy": "Ce 67%, O 24%"}, {"frequency_cm-1": 105, "symmetry": "Bu (⊥ b)", "relative_intensity": 5, "raman_active": false, "kinetic_energy": "Ce 60%, O 29%"}, {"frequency_cm-1": 108, "symmetry": "Bg", "relative_intensity": null, "raman_active": true, "kinetic_energy": "Ce 66%, O 22%"}, {"frequency_cm-1": 109, "symmetry": "Au (∥ b)", "relative_intensity": 2, "raman_active": false, "kinetic_energy": "Ce 63%, O 32%"}, {"frequency_cm-1": 111, "symmetry": "Bu (⊥ b)", "relative_intensity": 2, "raman_active": false, "kinetic_energy": "Ce 75%, O 18%"}, {"frequency_cm-1": 115, "symmetry": "Bu (⊥ b)", "relative_intensity": 18, "raman_active": false, "kinetic_energy": "O 60%, Ce 35%"}, {"frequency_cm-1": 116, "symmetry": "Bg", "relative_intensity": null, "raman_active": true, "kinetic_energy": "Ce 60%, O 31%"}, {"frequency_cm-1": 119, "symmetry": "Ag", "relative_intensity": null, "raman_active": true, "kinetic_energy": "Ce 66%, O 28%"}, {"frequency_cm-1": 121, "symmetry": "Bg", "relative_intensity": null, "raman_active": true, "kinetic_energy": "Ce 49%, O 36%"}, {"frequency_cm-1": 123, "symmetry": "Au (∥ b)", "relative_intensity": 3, "raman_active": false, "kinetic_energy": "O 53%, Ce 42%"}, {"frequency_cm-1": 132, "symmetry": "Bg", "relative_intensity": null, "raman_active": true, "kinetic_energy": "Ce 55%, O 38%"}, {"frequency_cm-1": 138, "symmetry": "Au (∥ b)", "relative_intensity": 3, "raman_active": false, "kinetic_energy": "Ce 52%, O 37%"}, {"frequency_cm-1": 141, "symmetry": "Bu (⊥ b)", "relative_intensity": 2, "raman_active": false, "kinetic_energy": "Ce 51%, O 43%"}, {"frequency_cm-1": 141, "symmetry": "Ag", "relative_intensity": null, "raman_active": true, "kinetic_energy": "O 64%, Ce 33%"}, {"frequency_cm-1": 145, "symmetry": "Au (∥ b)", "relative_intensity": 2, "raman_active": false, "kinetic_energy": "O 72%, Ce 24%"}, {"frequency_cm-1": 146, "symmetry": "Bg", "relative_intensity": null, "raman_active": true, "kinetic_energy": "Ce 82%, O 15%"}, {"frequency_cm-1": 153, "symmetry": "Bu (⊥ b)", "relative_intensity": 2, "raman_active": false, "kinetic_energy": "O 58%, Ce 37%"}, {"frequency_cm-1": 157, "symmetry": "Bg", "relative_intensity": null, "raman_active": true, "kinetic_energy": "Ce 56%, O 39%"}, {"frequency_cm-1": 158, "symmetry": "Ag", "relative_intensity": null, "raman_active": true, "kinetic_energy": "Ce 51%, O 40%"}, {"frequency_cm-1": 159, "symmetry": "Bu (⊥ b)", "relative_intensity": 3, "raman_active": false, "kinetic_energy": "O 49%, Ce 45%"}, {"frequency_cm-1": 164, "symmetry": "Ag", "relative_intensity": null, "raman_active": true, "kinetic_energy": "O 77%, Ce 19%"}, {"frequency_cm-1": 168, "symmetry": "Bg", "relative_intensity": null, "raman_active": true, "kinetic_energy": "O 71%, Ce 24%"}, {"frequency_cm-1": 175, "symmetry": "Au (∥ b)", "relative_intensity": 0, "raman_active": false, "kinetic_energy": "O 76%"}, {"frequency_cm-1": 176, "symmetry": "Ag", "relative_intensity": null, "raman_active": true, "kinetic_energy": "O 53%, Ce 35%", "motion": "stretches Ce–O"}, {"frequency_cm-1": 184, "symmetry": "Bu (⊥ b)", "relative_intensity": 24, "raman_active": false, "kinetic_energy": "O 68%, Ce 23%", "motion": "stretches Ce–O"}, {"frequency_cm-1": 184, "symmetry": "Bg", "relative_intensity": null, "raman_active": true, "kinetic_energy": "O 65%, Si 19%, Ce 16%", "motion": "shifts Si₂O₇ groups"}, {"frequency_cm-1": 185, "symmetry": "Au (∥ b)", "relative_intensity": 0, "raman_active": false, "kinetic_energy": "O 63%, Ce 25%", "motion": "turns Si₂O₇ groups"}, {"frequency_cm-1": 194, "symmetry": "Bu (⊥ b)", "relative_intensity": 25, "raman_active": false, "kinetic_energy": "O 56%, Ce 31%", "motion": "stretches Ce–O"}, {"frequency_cm-1": 195, "symmetry": "Ag", "relative_intensity": null, "raman_active": true, "kinetic_energy": "O 73%, Si 19%", "motion": "bends Si₂O₇ groups"}, {"frequency_cm-1": 197, "symmetry": "Au (∥ b)", "relative_intensity": 7, "raman_active": false, "kinetic_energy": "O 56%, Ce 36%", "motion": "stretches Ce–O"}, {"frequency_cm-1": 200, "symmetry": "Bg", "relative_intensity": null, "raman_active": true, "kinetic_energy": "O 89%", "motion": "bends Si₂O₇ groups"}, {"frequency_cm-1": 206, "symmetry": "Ag", "relative_intensity": null, "raman_active": true, "kinetic_energy": "O 77%", "motion": "stretches Ce–O"}, {"frequency_cm-1": 215, "symmetry": "Bu (⊥ b)", "relative_intensity": 14, "raman_active": false, "kinetic_energy": "O 80%", "motion": "stretches Ce–O"}, {"frequency_cm-1": 216, "symmetry": "Au (∥ b)", "relative_intensity": 0, "raman_active": false, "kinetic_energy": "O 77%, Si 15%", "motion": "stretches Ce–O"}, {"frequency_cm-1": 219, "symmetry": "Bg", "relative_intensity": null, "raman_active": true, "kinetic_energy": "O 66%, Ce 20%"}, {"frequency_cm-1": 230, "symmetry": "Ag", "relative_intensity": null, "raman_active": true, "kinetic_energy": "O 63%, Si 22%", "motion": "stretches Ce–O"}, {"frequency_cm-1": 235, "symmetry": "Au (∥ b)", "relative_intensity": 4, "raman_active": false, "kinetic_energy": "O 76%, Ce 16%", "motion": "stretches Ce–O"}, {"frequency_cm-1": 237, "symmetry": "Bu (⊥ b)", "relative_intensity": 15, "raman_active": false, "kinetic_energy": "O 61%, Ce 28%", "motion": "stretches Ce–O"}, {"frequency_cm-1": 244, "symmetry": "Bg", "relative_intensity": null, "raman_active": true, "kinetic_energy": "O 69%, Si 16%", "motion": "stretches Ce–O"}, {"frequency_cm-1": 247, "symmetry": "Ag", "relative_intensity": null, "raman_active": true, "kinetic_energy": "O 74%, Ce 19%", "motion": "stretches Ce–O"}, {"frequency_cm-1": 251, "symmetry": "Bu (⊥ b)", "relative_intensity": 13, "raman_active": false, "kinetic_energy": "O 86%", "motion": "bends Si₂O₇ groups"}, {"frequency_cm-1": 254, "symmetry": "Au (∥ b)", "relative_intensity": 29, "raman_active": false, "kinetic_energy": "O 63%, Si 19%, Ce 18%", "motion": "stretches Ce–O"}, {"frequency_cm-1": 276, "symmetry": "Au (∥ b)", "relative_intensity": 7, "raman_active": false, "kinetic_energy": "O 81%, Si 16%", "motion": "bends Si₂O₇ groups"}, {"frequency_cm-1": 277, "symmetry": "Ag", "relative_intensity": null, "raman_active": true, "kinetic_energy": "O 83%", "motion": "stretches Ce–O"}, {"frequency_cm-1": 278, "symmetry": "Bg", "relative_intensity": null, "raman_active": true, "kinetic_energy": "O 81%", "motion": "stretches Ce–O"}, {"frequency_cm-1": 282, "symmetry": "Bu (⊥ b)", "relative_intensity": 14, "raman_active": false, "kinetic_energy": "O 82%", "motion": "stretches Ce–O"}, {"frequency_cm-1": 292, "symmetry": "Bg", "relative_intensity": null, "raman_active": true, "kinetic_energy": "O 85%", "motion": "stretches Ce–O"}, {"frequency_cm-1": 296, "symmetry": "Au (∥ b)", "relative_intensity": 1, "raman_active": false, "kinetic_energy": "O 92%", "motion": "bends Si₂O₇ groups"}, {"frequency_cm-1": 301, "symmetry": "Ag", "relative_intensity": null, "raman_active": true, "kinetic_energy": "O 93%", "motion": "bends Si₂O₇ groups"}, {"frequency_cm-1": 312, "symmetry": "Au (∥ b)", "relative_intensity": 1, "raman_active": false, "kinetic_energy": "O 70%, Si 25%", "motion": "bends Si₂O₇ groups"}, {"frequency_cm-1": 315, "symmetry": "Bg", "relative_intensity": null, "raman_active": true, "kinetic_energy": "O 73%, Si 22%", "motion": "bends Si₂O₇ groups"}, {"frequency_cm-1": 315, "symmetry": "Bu (⊥ b)", "relative_intensity": 0, "raman_active": false, "kinetic_energy": "O 82%, Si 16%", "motion": "bends Si₂O₇ groups"}, {"frequency_cm-1": 317, "symmetry": "Ag", "relative_intensity": null, "raman_active": true, "kinetic_energy": "O 89%", "motion": "bends Si₂O₇ groups"}, {"frequency_cm-1": 329, "symmetry": "Ag", "relative_intensity": null, "raman_active": true, "kinetic_energy": "O 87%", "motion": "bends Si₂O₇ groups"}, {"frequency_cm-1": 332, "symmetry": "Au (∥ b)", "relative_intensity": 4, "raman_active": false, "kinetic_energy": "O 83%", "motion": "bends Si₂O₇ groups"}, {"frequency_cm-1": 333, "symmetry": "Bg", "relative_intensity": null, "raman_active": true, "kinetic_energy": "O 88%", "motion": "bends Si₂O₇ groups"}, {"frequency_cm-1": 345, "symmetry": "Bu (⊥ b)", "relative_intensity": 2, "raman_active": false, "kinetic_energy": "O 71%, Si 27%", "motion": "bends Si₂O₇ groups"}, {"frequency_cm-1": 363, "symmetry": "Bu (⊥ b)", "relative_intensity": 0, "raman_active": false, "kinetic_energy": "O 79%, Si 20%", "motion": "bends Si₂O₇ groups"}, {"frequency_cm-1": 364, "symmetry": "Bg", "relative_intensity": null, "raman_active": true, "kinetic_energy": "O 74%, Si 25%", "motion": "bends Si₂O₇ groups"}, {"frequency_cm-1": 377, "symmetry": "Bu (⊥ b)", "relative_intensity": 5, "raman_active": false, "kinetic_energy": "O 97%", "motion": "bends Si₂O₇ groups"}, {"frequency_cm-1": 386, "symmetry": "Au (∥ b)", "relative_intensity": 3, "raman_active": false, "kinetic_energy": "O 97%", "motion": "bends Si₂O₇ groups"}, {"frequency_cm-1": 397, "symmetry": "Bg", "relative_intensity": null, "raman_active": true, "kinetic_energy": "O 97%", "motion": "bends Si₂O₇ groups"}, {"frequency_cm-1": 407, "symmetry": "Ag", "relative_intensity": null, "raman_active": true, "kinetic_energy": "O 96%", "motion": "bends Si₂O₇ groups"}, {"frequency_cm-1": 436, "symmetry": "Bu (⊥ b)", "relative_intensity": 9, "raman_active": false, "kinetic_energy": "O 93%", "motion": "bends Si₂O₇ groups"}, {"frequency_cm-1": 446, "symmetry": "Bg", "relative_intensity": null, "raman_active": true, "kinetic_energy": "O 92%", "motion": "bends Si₂O₇ groups"}, {"frequency_cm-1": 455, "symmetry": "Bu (⊥ b)", "relative_intensity": 24, "raman_active": false, "kinetic_energy": "O 71%, Si 28%", "motion": "bends Si₂O₇ groups"}, {"frequency_cm-1": 455, "symmetry": "Ag", "relative_intensity": null, "raman_active": true, "kinetic_energy": "O 88%", "motion": "bends Si₂O₇ groups"}, {"frequency_cm-1": 456, "symmetry": "Au (∥ b)", "relative_intensity": 19, "raman_active": false, "kinetic_energy": "O 81%, Si 18%", "motion": "bends Si₂O₇ groups"}, {"frequency_cm-1": 459, "symmetry": "Ag", "relative_intensity": null, "raman_active": true, "kinetic_energy": "O 76%, Si 23%", "motion": "bends Si₂O₇ groups"}, {"frequency_cm-1": 461, "symmetry": "Bg", "relative_intensity": null, "raman_active": true, "kinetic_energy": "O 74%, Si 25%", "motion": "bends Si₂O₇ groups"}, {"frequency_cm-1": 470, "symmetry": "Au (∥ b)", "relative_intensity": 1, "raman_active": false, "kinetic_energy": "O 82%, Si 18%", "motion": "bends Si₂O₇ groups"}, {"frequency_cm-1": 470, "symmetry": "Bg", "relative_intensity": null, "raman_active": true, "kinetic_energy": "O 74%, Si 25%", "motion": "bends Si₂O₇ groups"}, {"frequency_cm-1": 476, "symmetry": "Ag", "relative_intensity": null, "raman_active": true, "kinetic_energy": "O 76%, Si 24%", "motion": "bends Si₂O₇ groups"}, {"frequency_cm-1": 481, "symmetry": "Bu (⊥ b)", "relative_intensity": 3, "raman_active": false, "kinetic_energy": "O 77%, Si 22%", "motion": "bends Si₂O₇ groups"}, {"frequency_cm-1": 492, "symmetry": "Ag", "relative_intensity": null, "raman_active": true, "kinetic_energy": "O 66%, Si 33%", "motion": "bends Si₂O₇ groups"}, {"frequency_cm-1": 492, "symmetry": "Au (∥ b)", "relative_intensity": 7, "raman_active": false, "kinetic_energy": "O 75%, Si 24%", "motion": "bends Si₂O₇ groups"}, {"frequency_cm-1": 500, "symmetry": "Au (∥ b)", "relative_intensity": 0, "raman_active": false, "kinetic_energy": "O 75%, Si 24%", "motion": "bends Si₂O₇ groups"}, {"frequency_cm-1": 506, "symmetry": "Bg", "relative_intensity": null, "raman_active": true, "kinetic_energy": "O 77%, Si 22%", "motion": "bends Si₂O₇ groups"}, {"frequency_cm-1": 507, "symmetry": "Bu (⊥ b)", "relative_intensity": 30, "raman_active": false, "kinetic_energy": "O 69%, Si 30%", "motion": "bends Si₂O₇ groups"}, {"frequency_cm-1": 521, "symmetry": "Au (∥ b)", "relative_intensity": 9, "raman_active": false, "kinetic_energy": "O 74%, Si 25%", "motion": "bends Si₂O₇ groups"}, {"frequency_cm-1": 526, "symmetry": "Bu (⊥ b)", "relative_intensity": 2, "raman_active": false, "kinetic_energy": "O 81%, Si 18%", "motion": "bends Si₂O₇ groups"}, {"frequency_cm-1": 535, "symmetry": "Ag", "relative_intensity": null, "raman_active": true, "kinetic_energy": "O 70%, Si 29%", "motion": "bends Si₂O₇ groups"}, {"frequency_cm-1": 547, "symmetry": "Ag", "relative_intensity": null, "raman_active": true, "kinetic_energy": "O 79%, Si 20%", "motion": "bends Si₂O₇ groups"}, {"frequency_cm-1": 554, "symmetry": "Au (∥ b)", "relative_intensity": 0, "raman_active": false, "kinetic_energy": "O 78%, Si 22%", "motion": "bends Si₂O₇ groups"}, {"frequency_cm-1": 560, "symmetry": "Bg", "relative_intensity": null, "raman_active": true, "kinetic_energy": "O 81%, Si 18%", "motion": "bends Si₂O₇ groups"}, {"frequency_cm-1": 568, "symmetry": "Bg", "relative_intensity": null, "raman_active": true, "kinetic_energy": "O 75%, Si 21%", "motion": "bends Si₂O₇ groups"}, {"frequency_cm-1": 571, "symmetry": "Bu (⊥ b)", "relative_intensity": 0, "raman_active": false, "kinetic_energy": "O 81%, Si 17%", "motion": "bends Si₂O₇ groups"}, {"frequency_cm-1": 724, "symmetry": "Au (∥ b)", "relative_intensity": 4, "raman_active": false, "kinetic_energy": "O 61%, Si 39%", "motion": "stretches Si–O symmetrically"}, {"frequency_cm-1": 726, "symmetry": "Bu (⊥ b)", "relative_intensity": 7, "raman_active": false, "kinetic_energy": "O 58%, Si 42%", "motion": "stretches Si–O symmetrically"}, {"frequency_cm-1": 731, "symmetry": "Bg", "relative_intensity": null, "raman_active": true, "kinetic_energy": "O 68%, Si 32%", "motion": "stretches Si–O symmetrically"}, {"frequency_cm-1": 734, "symmetry": "Ag", "relative_intensity": null, "raman_active": true, "kinetic_energy": "O 67%, Si 33%", "motion": "stretches Si–O symmetrically"}, {"frequency_cm-1": 840, "symmetry": "Bu (⊥ b)", "relative_intensity": 35, "raman_active": false, "kinetic_energy": "O 63%, Si 37%", "motion": "stretches Si–O antisymmetrically"}, {"frequency_cm-1": 840, "symmetry": "Bg", "relative_intensity": null, "raman_active": true, "kinetic_energy": "O 71%, Si 29%", "motion": "stretches Si–O"}, {"frequency_cm-1": 840, "symmetry": "Ag", "relative_intensity": null, "raman_active": true, "kinetic_energy": "O 67%, Si 33%", "motion": "stretches Si–O"}, {"frequency_cm-1": 844, "symmetry": "Au (∥ b)", "relative_intensity": 10, "raman_active": false, "kinetic_energy": "O 72%, Si 28%", "motion": "stretches Si–O"}, {"frequency_cm-1": 858, "symmetry": "Ag", "relative_intensity": null, "raman_active": true, "kinetic_energy": "O 70%, Si 30%", "motion": "stretches Si–O"}, {"frequency_cm-1": 861, "symmetry": "Bu (⊥ b)", "relative_intensity": 70, "raman_active": false, "kinetic_energy": "O 76%, Si 24%", "motion": "stretches Si–O"}, {"frequency_cm-1": 861, "symmetry": "Au (∥ b)", "relative_intensity": 4, "raman_active": false, "kinetic_energy": "O 64%, Si 36%", "motion": "stretches Si–O antisymmetrically"}, {"frequency_cm-1": 865, "symmetry": "Bg", "relative_intensity": null, "raman_active": true, "kinetic_energy": "O 66%, Si 34%", "motion": "stretches Si–O"}, {"frequency_cm-1": 889, "symmetry": "Bu (⊥ b)", "relative_intensity": 18, "raman_active": false, "kinetic_energy": "O 62%, Si 38%", "motion": "stretches Si–O"}, {"frequency_cm-1": 893, "symmetry": "Ag", "relative_intensity": null, "raman_active": true, "kinetic_energy": "O 63%, Si 37%", "motion": "stretches Si–O antisymmetrically"}, {"frequency_cm-1": 894, "symmetry": "Bg", "relative_intensity": null, "raman_active": true, "kinetic_energy": "O 64%, Si 36%", "motion": "stretches Si–O antisymmetrically"}, {"frequency_cm-1": 894, "symmetry": "Au (∥ b)", "relative_intensity": 0, "raman_active": false, "kinetic_energy": "O 63%, Si 37%", "motion": "stretches Si–O"}, {"frequency_cm-1": 919, "symmetry": "Bu (⊥ b)", "relative_intensity": 100, "raman_active": false, "kinetic_energy": "O 58%, Si 41%", "motion": "stretches Si–O antisymmetrically"}, {"frequency_cm-1": 926, "symmetry": "Au (∥ b)", "relative_intensity": 64, "raman_active": false, "kinetic_energy": "O 60%, Si 40%", "motion": "stretches Si–O"}, {"frequency_cm-1": 931, "symmetry": "Ag", "relative_intensity": null, "raman_active": true, "kinetic_energy": "O 56%, Si 44%", "motion": "stretches Si–O antisymmetrically"}, {"frequency_cm-1": 950, "symmetry": "Ag", "relative_intensity": null, "raman_active": true, "kinetic_energy": "O 62%, Si 38%", "motion": "stretches Si–O antisymmetrically"}, {"frequency_cm-1": 958, "symmetry": "Bg", "relative_intensity": null, "raman_active": true, "kinetic_energy": "O 58%, Si 42%", "motion": "stretches Si–O"}, {"frequency_cm-1": 959, "symmetry": "Au (∥ b)", "relative_intensity": 8, "raman_active": false, "kinetic_energy": "O 67%, Si 33%", "motion": "stretches Si–O"}, {"frequency_cm-1": 973, "symmetry": "Bg", "relative_intensity": null, "raman_active": true, "kinetic_energy": "O 62%, Si 37%", "motion": "stretches Si–O"}, {"frequency_cm-1": 977, "symmetry": "Bu (⊥ b)", "relative_intensity": 15, "raman_active": false, "kinetic_energy": "O 64%, Si 36%", "motion": "stretches Si–O"}, {"frequency_cm-1": 982, "symmetry": "Bu (⊥ b)", "relative_intensity": 6, "raman_active": false, "kinetic_energy": "O 62%, Si 38%", "motion": "stretches Si–O antisymmetrically"}, {"frequency_cm-1": 989, "symmetry": "Ag", "relative_intensity": null, "raman_active": true, "kinetic_energy": "O 62%, Si 38%", "motion": "stretches Si–O"}, {"frequency_cm-1": 994, "symmetry": "Au (∥ b)", "relative_intensity": 30, "raman_active": false, "kinetic_energy": "O 66%, Si 34%", "motion": "stretches Si–O antisymmetrically"}, {"frequency_cm-1": 997, "symmetry": "Bg", "relative_intensity": null, "raman_active": true, "kinetic_energy": "O 60%, Si 40%", "motion": "stretches Si–O"}, {"frequency_cm-1": 1065, "symmetry": "Ag", "relative_intensity": null, "raman_active": true, "kinetic_energy": "O 78%, Si 22%", "motion": "stretches Si–O antisymmetrically"}, {"frequency_cm-1": 1074, "symmetry": "Bu (⊥ b)", "relative_intensity": 40, "raman_active": false, "kinetic_energy": "O 77%, Si 23%", "motion": "stretches Si–O antisymmetrically"}, {"frequency_cm-1": 1079, "symmetry": "Bg", "relative_intensity": null, "raman_active": true, "kinetic_energy": "O 76%, Si 24%", "motion": "stretches Si–O antisymmetrically"}, {"frequency_cm-1": 1095, "symmetry": "Au (∥ b)", "relative_intensity": 34, "raman_active": false, "kinetic_energy": "O 73%, Si 27%", "motion": "stretches Si–O antisymmetrically"}]}, "ground_state": {"method": "r²SCAN+U", "program": "dft", "energy_above_hull_meV_per_atom": 6, "magnetic_order": "ferromagnetic", "kind_of_order_is_decided_in_this_method": false}, "notes_on_the_results": {"notes": ["The Born charges, as means over directions and each element's atoms, are 4.03 for Ce, 3.18 for Si and −2.06 for O. A line's dipole needn't follow from the mean Born charges, since their principal values run from −3.24 to −1.02 for O.", "The remaining notes are on the crystal's structure and ground state.", "The crystal lies 6 meV per atom above another structure of this formula, in space group P4_1.", "The magnetic order is undecided, since the lowest states are too close to rank with confidence."]}, "run_times": {"this_property": ["r²SCAN+U finite-difference Γ-point phonons with their ground state (44 atoms, 30 k-points, spin-polarised): 1.9 h on 16 vCPUs (AMD EPYC).", "r²SCAN+U single point with Berry-phase polarisation, 67 runs (44 atoms, 72 k-points, spin-polarised): 4.6 to 14 min each on 16 vCPUs (AMD EPYC), summing to 10 h.", "HSE06 single point (44 atoms, 8 k-points, spin-polarised): 64 min on 16 vCPUs (AMD EPYC).", "HSE06 DFPT permittivity and Born charges with their ground state (44 atoms, 8 k-points, spin-polarised): 2.2 h on 32 vCPUs (AMD EPYC).", "Together these used 287 vCPU-hours."]}}